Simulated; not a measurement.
{"formula": "DyAl3Cl12", "space_group": "P3_112", "property": "point defect", "of": {"defect": "Al on Dy's site"}, "method": {"name": "r²SCAN+rVV10 supercell at one k-point, searched from several starting structures in PBEsol, corrected for its size, and set against HSE06's band edges", "program": "VASP 6.6.1, with our DFT code for the band edges and the permittivity, and pydefect 0.10.1 for the correction"}, "notes": ["An electron that might trap itself beside it wasn't sought. This Al has its usual valence at a charge of 0, so at −2 the last electrons may be trapped on the host's atoms beside it. Only the nearest neighbours are listed, so longer bonds may be left out.", "The remaining notes are on the crystal's structure and ground state.", "Dy is calculated as trivalent, with its 4f electrons held in the core, so their moment and levels are left out. Its PAW file is pslibrary's, regenerated with an added f projector that was set by agreement with VASP.", "The gap in r²SCAN+rVV10 is usually too narrow, but the 4f levels that are left out, above all Pr's and Tb's, can really lie inside a wide gap, and make the real one narrower still."], "caution": "Some of these results are doubtful; see the notes after them.", "values": {"stable_charges": null, "transition_levels": null, "formation_energy_with_fermi_level_at_valence_band_top_eV": null, "formation_energy_with_fermi_level_in_mid_gap_eV": null}, "structure": {"cell": {"a": 10.331, "c": 15.305}, "sites": [["Dy", "3a", 0.1689, 0.8311, "1/3"], ["Al", "3b", 0.9286, 0.0714, "5/6"], ["Al", "6c", 0.0305, 0.4434, 0.2653], ["Cl", "6c", 0.0092, 0.1754, 0.5147], ["Cl", "6c", 0.0208, 0.4775, 0.6087], ["Cl", "6c", 0.1589, 0.3401, 0.2846], ["Cl", "6c", 0.1616, 0.5028, 0.8041], ["Cl", "6c", 0.2796, 0.1297, 0.3849], ["Cl", "6c", 0.5007, 0.1808, 0.8753]], "relaxed_in": "r²SCAN+rVV10", "starting_structure": "a measured one from the Crystallography Open Database"}, "ground_state": {"method": "r²SCAN+rVV10", "program": "our DFT code", "energy_above_hull_meV_per_atom": 39, "magnetic_order_without_4f_moments": "none"}, "notes_on_the_results": {"notes": ["Charges from +2 to −2 were calculated, in a supercell of 48 atoms whose images lie 10.3 Å apart. There, at one mean-value k-point, away from Γ, VASP relaxed 17 defect structures with PBEsol, and then, with r²SCAN+rVV10, the best at each charge that the defect held. A relaxation stops, often at its first step in the second functional, once it is predicted to gain under 4 meV more in the first or 8 meV in the second, and that gain is counted. One that runs out of steps may have up to 50 meV left. The size correction (after Kumagai and Oba) uses a static permittivity taken as 3.9. In our DFT code's perturbation theory with r²SCAN a polar vibration is too near zero in frequency to fix the permittivity, and that vibration is taken as real and very soft.", "The band edges are HSE06's, by our DFT code, 5.7 eV apart. Aligned by the mean electrostatic potential, HSE06's valence-band top lies 0.61 eV below r²SCAN+rVV10's, and its conduction-band bottom 0.33 eV above r²SCAN+rVV10's, whose gap is 4.76 eV with the supercell's settings. The 4f electrons of Dy are held in the core, so any band edge, level or trapping that they would bring is left out. Unless it is said below, a deep level stays put while those edges move, so its depth changes by that edge's shift.", "The defect's levels aren't settled, since at a charge of +2, +1 and 0 the whole cell rearranged. Started from the same rearrangement, the perfect supercell gains nothing that matters in PBEsol, so the rearrangement is the defect's own, and reaches too far for this cell.", "The study goes on without counting those runs of the defect, so none of the numbers below is settled. That leaves no calculated state at a charge of +2 and +1, though one there may be stable. It may lie far lower, so any formation energy below may be far too high, and any charge beyond those that were calculated is a guess. As the Fermi level rises through the gap, the defect's charge goes from 0 to −1, then −2. (0/−1) lies 4.27 eV above the valence-band top and 1.44 eV below the conduction-band bottom. (−1/−2) lies 4.96 eV above the valence-band top and 0.74 eV below the conduction-band bottom.", "At a charge of 0, it has 6 Cl at 2.30 to 2.46 Å, where Dy had 8 Cl at 2.72 to 2.86 Å (of which 2 Cl are now 3.83 to 3.85 Å away), and lies 0.3 Å off the site, and 4 Cl atoms have moved 0.8 to 1.0 Å off their sites. At a charge of −1, with one unpaired electron and 59% of the atoms' spin on one Al, it has 4 Cl at 2.42 to 2.57 Å, where Dy had 8 Cl at 2.72 to 2.86 Å (of which 4 Cl are now 3.26 to 3.34 Å away), and lies 0.4 Å off the site. At a charge of −2, it has 8 Cl at 2.86 to 3.29 Å, where Dy had 8 Cl at 2.72 to 2.86 Å.", "Formation energy, not settled: 1.65 eV with the Fermi level in mid-gap (1.65 eV at the valence-band top and −0.53 eV at the conduction-band bottom), under the conditions of growth that favour the defect most, with chemical potentials, counted from the elements at 0 K, of −3.82 eV for Al and −7.27 eV for Dy, in equilibrium with solid AlCl₃ from the Materials Project and solid DyCl₃ from the Materials Project. Where the energy is below zero, the defect would form until it had moved the Fermi level. The competing phases have Dy only as trivalent, so a real phase with another valence could raise the defect's least cost. These energies put the crystal 39 meV per atom above its competing phases of other formulas, so it is taken as level with them, which narrows the chemical potentials' range or fixes them.", "At a charge of −1 the defect can capture a hole from the valence-band top, which frees 4.27 eV. Its luminescence isn't settled, since its levels aren't, so these numbers are only for information. The atoms then move, by 18.4 amu^½ Å in mass-weighted distance, and give 1.82 eV to phonons, so the emission peaks at 2.45 eV. Of that relaxation, 0.23 eV is the correction for the cell's size, mostly for the ions' polarisation beyond it. The motion and its forces are only those within the cell. By the forces that set off that motion, the phonons' mean energy is 22 meV, and so the Huang–Rhys factor is 84. That makes the band 0.47 eV wide at half its height in the cold, and 0.74 eV at 300 K. The two states' parabolas cross 0.83 eV up, which is the classical barrier to capture without light. Any error in HSE06's gap passes into these energies.", "At a charge of +2, +1 and 0 at least one starting structure didn't settle, or rearranged the whole cell, and is left out. Not every starting structure settled in the search for a distortion that traps a hole at a charge of 0, so a lower state at a charge of +1 may have been missed.", "These further numbers aren't settled. States at a charge of +2, +1 and 0 aren't counted, since the whole cell rearranged. If they are counted, then by r²SCAN+rVV10's own states, at +2, +1, 0, −1 and −2, (+2/0) lies 0.45 eV above the valence-band top, (0/−1) lies 1.10 eV below the conduction-band bottom and the uncounted state at a charge of +1 misses being stable by 0.04 eV. The formation energy in mid-gap is then 1.32 eV, under the conditions of growth that favour the defect most.", "The remaining notes are on the crystal's structure and ground state.", "Its volume ends 5% smaller than in the measured structure from which it began. The calculation leaves out thermal and zero-point expansion."], "on_the_method": {"known_error": "This sort of defect wasn't checked systematically, but donors' levels deeper than 0.1 eV were 0.4 eV from measured ones on average, and anion vacancies' 0.6 eV; formation energies were 0.5 eV off for Schottky and Frenkel pairs, nearly all in halides, and a like calculation of neutral oxygen vacancies was 0.8 eV off."}}, "run_times": {"this_property": ["Our DFT code, r²SCAN single point (48 atoms, 12 k-points): 48 s on 4 vCPUs (AMD EPYC).", "Our DFT code, r²SCAN single point (48 atoms, 48 k-points): 26 s on 16 vCPUs (AMD EPYC).", "Our DFT code, r²SCAN single point with band energies, 3 runs (48 atoms): from 18 s (12 k-points, bands at 3 k-points) to 33 s (12 k-points, bands at 18 k-points) on 16 vCPUs (AMD EPYC), summing to 70 s.", "Our DFT code, HSE06 single point (48 atoms, 3 k-points): 2.0 min on 32 vCPUs (AMD EPYC).", "Our DFT code, r²SCAN DFPT Γ-point phonons, permittivity and Born charges with their ground state (48 atoms, 12 k-points): 90 min on 16 vCPUs (AMD EPYC).", "pydefect, finite-size charge corrections, 26 runs: 2 to 3 s each on 4 vCPUs (AMD EPYC), summing to 58 s.", "Its runs, timed or not, include those on the perfect crystal, and any on an element, but not those behind its hull of competing phases."]}}